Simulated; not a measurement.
{"formula": "NaCaRh4Ge4", "space_group": "P4/mmm", "property": "relaxed structure and formation energy", "method": {"name": "r²SCAN", "program": "dft", "known_error": "On alloys and other crystals with few anions or none in our tests, it missed measured formation enthalpies by 0.05 eV per atom and volumes by 1.5% on average. Its competing phases and elements may have used any of our builds. Put on one zero, their energies agreed within 0.13 meV per atom in nine of ten, but about one magnetic run in fifty ended in another state."}, "notes": ["A learned potential took the relaxation's first steps, and DFT finished it. No distortion of lower symmetry was looked for, except any that an order of spins or orbitals brings, so the crystal may be unstable against one.", "The hull is built from a list of measured and predicted phases of these elements, in the same method. Most of those were relaxed by a learned potential and then loosely by DFT, which in a few left the potential's cell as it was.", "In our tests the cohesive energies of 22 transition metals missed by 0.4 eV per atom on average, and a compound carries its elements' errors in proportion.", "The states at the Fermi level are averaged over about 0.1 eV.", "A label such as Ge1 counts that element's sites, in the structure's order.", "The formation energy is relative to bcc Na, fcc Ca, fcc Rh and diamond Ge.", "Our list of phases has no other structure of this formula, so none was compared."], "structure": {"cell": {"a": 4.133, "c": 10.393}, "sites": [["Na", "1a", 0, 0, 0], ["Ca", "1d", 0.5, 0.5, 0.5], ["Rh", "4i", 0, 0.5, 0.2511], ["Ge", "2g", 0, 0, 0.3728], ["Ge", "2h", 0.5, 0.5, 0.1267]], "relaxed_in": "r²SCAN", "before_relaxation": {"source": "a calculated one, made by putting other elements into a structure from the Materials Project or the Crystallography Open Database and relaxing it with the learned potential PET-OMat", "space_group": "P4/mmm", "cell": {"a": 4.185, "c": 10.438}, "sites": [["Na", "1a", 0, 0, 0], ["Ca", "1d", 0.5, 0.5, 0.5], ["Rh", "4i", 0, 0.5, 0.2512], ["Ge", "2g", 0, 0, 0.373], ["Ge", "2h", 0.5, 0.5, 0.1269]]}}, "values": {"formation_energy_eV_per_atom": -0.705, "energy_above_hull_meV_per_atom": 3, "cohesive_energy_eV_per_atom": 4.75, "band_gap_eV": 0.0, "states_at_fermi_level_per_eV_per_atom": 0.31, "unenhanced_sommerfeld_coefficient_mJ_per_K2_per_mol_of_atoms": 0.72, "density_g_per_cm3": 7.16, "volume_Å3_per_atom": 17.75, "magnetic_order": "none", "dimensions_of_bonding": 3, "is_polar": false, "nearest_neighbours_Å": {"Rh–Ge": 2.42, "Ca–Ge": 3.21, "Na–Ge": 3.21}, "neighbours": {"Na": "8 Ge at 3.21 Å and 8 Rh at 3.33 Å", "Ca": "8 Ge at 3.21 Å and 8 Rh at 3.31 Å", "Rh": "4 Ge (2 at 2.42 and 2 at 2.44 Å), 4 Rh at 2.92 Å, 2 Ca at 3.31 Å and 2 Na at 3.33 Å", "Ge1": "4 Rh at 2.42 Å, 1 Ge at 2.64 Å and 4 Ca at 3.21 Å", "Ge2": "4 Rh at 2.44 Å, 1 Ge at 2.63 Å and 4 Na at 3.21 Å"}, "lowest_mixture_of_other_formulas": [{"formula": "CaRh2Ge2", "space_group": "I4/mmm", "share_of_atoms": 0.5, "formation_energy_eV_per_atom": -0.867, "structure_is_from": "the Materials Project"}, {"formula": "NaRh2Ge2", "space_group": "I4/mmm", "share_of_atoms": 0.5, "formation_energy_eV_per_atom": -0.549, "structure_is_from": "OQMD"}], "energy_above_that_mixture_meV_per_atom": 3}, "notes_on_the_results": {"notes": ["No lower state came from starting with parallel spins."]}, "run_times": {"relaxation_and_ground_state": ["The learned potential PET-MAD, first guess at the structure, which DFT may not use (10 atoms): 21 s on 4 vCPUs (Intel Xeon).", "r²SCAN single point, 5 runs (10 atoms): from 8 s (196 k-points, spin-polarised, light settings) to 27 s (486 k-points) on 4 vCPUs, summing to 78 s.", "r²SCAN relaxation, 2 runs (10 atoms, 5 steps): 12 s (256 k-points) and 36 s (486 k-points) on 4 vCPUs.", "r²SCAN single point with band energies (10 atoms, 256 k-points, bands at 126 k-points): 53 s on 4 vCPUs (Intel Xeon Platinum 8124M).", "Together these used 13 vCPU-minutes."]}}